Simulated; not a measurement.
{"title": "Ga dissolved in Ti₂N", "series": ["Ga in conducting nitrides, between the sites", "Ga in conducting nitrides, on a metal's site", "Ga in conducting nitrides, on a non-metal's site", "Guests in Ti₂N, between the sites", "Guests in Ti₂N, on the N site", "Guests in Ti₂N, on the Ti site"], "method": "Plane-wave PAW DFT in our DFT code, in a neutral periodic cell of the ideal crystal, of fixed size, at 0 K, with no zero-point energy or spin–orbit coupling. The learned potential PET-MAD-S 1.6 proposed starting structures, and gives none of the values. r²SCAN relaxed them with quicker settings: a 2×2×2 k-mesh, a smearing of 0.2 eV, coarser grids, larger cores for a host's late metals, and plane waves that fade out around 390 eV. r²SCAN's energies are single points at those structures, on a 6×6×6 mesh (interpolated from a coarser one) with that cutoff at 510 eV and a search for lower electronic and magnetic states, and are extrapolated from a smearing of 0.1 eV to none. PBEsol, RPBE and optB86b-vdW gave single points on the coarse mesh, with spin only where r²SCAN has moments and with those structures stretched to each one's own lattice, and take r²SCAN's correction for the mesh.", "definitions": "A solution energy is that of putting one guest atom in the crystal, and is positive where that costs energy. The guest comes from orthorhombic (α) Ga. A removed host atom goes to a reservoir at either of two limits. Each is where the host meets that pure element (hexagonal close-packed Ti; N₂ gas) or, if that comes first, where the other element's vacancies cost nothing. Each method has its own limits, which are named as in r²SCAN. These are outer bounds, which ignore antisites, the host's other compounds and any that the guest would form. A relaxation volume is by how much the defect would swell the crystal at a fixed shape (which the bulk modulus also assumes), from the cell's pressure. The strain energy is roughly what that swelling would take off the solution energy, and hasn't been taken off. A route's highest saddle includes the making of any vacancy, and so is its activation energy in equilibrium, along its easiest direction. Routes and sites that aren't listed aren't compared, and may be lower.", "known_errors": "These solution energies haven't been checked against measurements. Interstitials' barriers in compounds haven't been checked against measurements. In compounds, activation energies were on average 51% off the measured ones, and 9 of 10 were too high. That misses our mark for the values. In tests, a final mesh 1.6 times as dense moved 9 solution energies by 0.03 eV on average (0.9% of their size, and 0.06 eV at most). Cells of twice the size moved 15 solution energies by 0.05 eV on average (1.4% of their size, and 0.19 eV at most). VASP in our DFT code's place moved 9 solution energies by 0.01 eV on average (0.3% of their size, and 0.03 eV at most).", "doubts": ["Some of these results are doubtful; see the notes after them."], "host": {"name": "Ti₂N", "structure": "anti-rutile", "space_group": "P4_2/mnm (136)", "r²SCAN lattice constants, Å": [4.935, 4.935, 3.023], "r²SCAN bulk modulus, GPa": 217, "supercell": "96 sites, at least 11.57 Å from their images", "formation energy, eV per atom": {"r²SCAN": -1.47, "PBEsol": -1.47, "RPBE": -1.18, "optB86b-vdW": -1.45}, "r²SCAN chemical potentials, in eV from the pure elements'": {"Ti-rich": {"Ti": 0.0, "N": -4.4}, "N-rich": {"Ti": -2.2, "N": 0.0}}}, "sites": {"on the Ti site": {"solution energy, eV": {"against pure Ti": {"r²SCAN": 3.23, "PBEsol": 3.1, "RPBE": 3.0, "optB86b-vdW": 3.1}, "Ti-rich": {"r²SCAN": 3.23, "PBEsol": 3.1, "RPBE": 3.0, "optB86b-vdW": 3.1}, "N-rich": {"r²SCAN": 1.02, "PBEsol": 0.89, "RPBE": 1.22, "optB86b-vdW": 0.93}}, "agreement": "r²SCAN, PBEsol, RPBE and optB86b-vdW put its value against pure Ti from 3.00 to 3.23 eV, a spread of 7% of r²SCAN's value.", "in r²SCAN": {"guest's nearest atoms' distances, Å": {"N": [2.12, 2.26, 2.26]}, "guest's moment, μB": 0.0, "relaxation volume, Å³": 0.9, "those distances in the perfect crystal, Å": {"N": [2.07, 2.07, 2.07]}, "guest's distance from the site, Å": 0.11, "largest move of a host atom, Å": 0.16, "strain energy of the fixed cell, eV": 0.0, "atoms around the guest (x y z from it, Å)": "N -1.50 -1.50 0.00; N 1.16 1.16 1.56; N 1.16 1.16 -1.56; Ti -0.39 -2.39 1.50; Ti -2.39 -0.39 1.50; Ti -0.39 -2.39 -1.50; Ti -2.39 -0.39 -1.50; Ti 2.52 -0.37 1.51; Ti 2.52 -0.37 -1.51; Ti -0.38 2.52 1.51; Ti -0.38 2.52 -1.51; Ti 2.10 2.10 0.00; Ti 0.08 0.08 3.01; Ti 0.08 0.08 -3.01"}}, "on the N site": {"solution energy, eV": {"against pure N": {"r²SCAN": 6.77, "PBEsol": 6.96, "RPBE": 6.05, "optB86b-vdW": 6.89}, "Ti-rich": {"r²SCAN": 2.37, "PBEsol": 2.54, "RPBE": 2.5, "optB86b-vdW": 2.54}, "N-rich": {"r²SCAN": 6.77, "PBEsol": 6.96, "RPBE": 6.05, "optB86b-vdW": 6.89}}, "agreement": "r²SCAN, PBEsol, RPBE and optB86b-vdW put its value against pure N from 6.05 to 6.96 eV, a spread of 13% of r²SCAN's value.", "in r²SCAN": {"guest's nearest atoms' distances, Å": {"Ti": [2.31, 2.31, 2.34, 2.34, 2.34, 2.34]}, "guest's moment, μB": 0.0, "relaxation volume, Å³": 19.6, "those distances in the perfect crystal, Å": {"Ti": [2.07, 2.07, 2.07, 2.07, 2.07, 2.07]}, "guest's distance from the site, Å": 0.0, "largest move of a host atom, Å": 0.29, "strain energy of the fixed cell, eV": 0.22, "atoms around the guest (x y z from it, Å)": "Ti -1.63 -1.63 0.00; Ti 1.63 1.63 0.00; Ti -1.08 1.08 1.78; Ti -1.08 1.08 -1.78; Ti 1.08 -1.08 1.78; Ti 1.08 -1.08 -1.78; N 0.00 0.00 3.12; N 0.00 0.00 -3.12"}}, "added, as an interstitial": {"solution energy, eV": {"r²SCAN": 3.94, "PBEsol": 3.74, "RPBE": 3.87, "optB86b-vdW": 3.65}, "agreement": "r²SCAN, PBEsol, RPBE and optB86b-vdW put it from 3.65 to 3.94 eV, a spread of 7% of r²SCAN's value.", "in r²SCAN": {"form": "The guest lies off the sites, 1.93 Å from the nearest.", "guest's nearest atoms' distances, Å": {"Ti": [2.3, 2.3, 2.3, 2.3, 2.78, 2.78, 2.8, 2.8], "N": [2.68, 2.68, 2.69, 2.69]}, "guest's moment, μB": 0.0, "relaxation volume, Å³": 13.3, "atoms around the guest (x y z from it, Å)": "Ti -1.77 1.24 0.79; Ti 1.77 -1.24 0.79; Ti 1.24 1.77 -0.81; Ti -1.24 -1.77 -0.81; N 0.00 -2.58 0.74; N 0.00 2.58 0.74; N 2.58 0.00 -0.76; N -2.58 0.00 -0.76; Ti 0.97 1.42 2.19; Ti -0.97 -1.42 2.19; Ti -1.42 0.97 -2.21; Ti 1.42 -0.97 -2.21; N 2.50 -0.02 2.26; N -2.51 0.02 2.26; N 0.02 2.50 -2.28; N -0.02 -2.50 -2.28", "strain energy of the fixed cell, eV": 0.1}}}, "compared": {"Ti-rich": {"lowest of these sites": {"r²SCAN": "N site", "PBEsol": "N site", "RPBE": "N site", "optB86b-vdW": "N site"}, "each route's highest saddle over the guest on its lowest site, eV": {"as an interstitial": {"r²SCAN": 1.64, "PBEsol": 1.28, "RPBE": 1.46, "optB86b-vdW": 1.19}, "by Ti vacancies": {"r²SCAN": 6.62, "PBEsol": 6.55, "RPBE": 5.72, "optB86b-vdW": 6.3}}, "lowest of these routes": {"r²SCAN": "as an interstitial", "PBEsol": "as an interstitial", "RPBE": "as an interstitial", "optB86b-vdW": "as an interstitial"}}, "N-rich": {"lowest of these sites": {"r²SCAN": "Ti site", "PBEsol": "Ti site", "RPBE": "Ti site", "optB86b-vdW": "Ti site"}, "each route's highest saddle over the guest on its lowest site, eV": {"as an interstitial": {"r²SCAN": 2.99, "PBEsol": 2.93, "RPBE": 2.74, "optB86b-vdW": 2.8}, "by Ti vacancies": {"r²SCAN": 3.56, "PBEsol": 3.78, "RPBE": 3.45, "optB86b-vdW": 3.56}}, "lowest of these routes": {"r²SCAN": "as an interstitial", "PBEsol": "as an interstitial", "RPBE": "as an interstitial", "optB86b-vdW": "as an interstitial"}}}, "notes_on_the_results": {"doubts": ["The route by Ti vacancies has doubts, which its own record lists."]}, "run_times": ["r²SCAN relaxation of the perfect supercell, in our DFT code (96 atoms): 59 s on 16 vCPUs (AMD EPYC).", "r²SCAN single points at the full cutoff, on the fine mesh with a search for lower electronic states, and on the coarse mesh, in our DFT code (96 atoms): 1,086 s on 16 vCPUs (Intel Xeon).", "single points in PBEsol, RPBE, optB86b-vdW, in our DFT code (96 atoms): 85 s on 8 vCPUs (AMD EPYC).", "relaxations of a reference crystal or molecule in each functional, in our DFT code, 8 runs (2 to 8 atoms): 7 to 79 s each on 8 vCPUs (AMD EPYC).", "a search for single sites' forms with the learned potential PET-MAD-S 1.6, which only proposes structures, 2 runs (96 atoms): 61 to 95 s each on 4 vCPUs (AMD EPYC, Intel Xeon).", "r²SCAN relaxations of one site, in our DFT code, 2 runs (96 atoms): 56 to 69 s each on 8 vCPUs (AMD EPYC).", "r²SCAN single points at the full cutoff, on the fine mesh with a search for lower electronic states, and on the coarse mesh, in our DFT code, 7 runs (96 to 97 atoms): 28 to 40 s each on one H100.", "single points in PBEsol, RPBE, optB86b-vdW, in our DFT code, 3 runs (96 to 97 atoms): 10 to 40 s each on one H100.", "a search for forms and paths with the learned potential PET-MAD-S 1.6, which only proposes structures (97 atoms): 653 s on 8 vCPUs (AMD EPYC).", "a stretch of the search for the lowest path, which is many r²SCAN relaxations and elastic bands, in our DFT code (97 atoms): 223 s on one H100."]}